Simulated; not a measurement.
{"formula": "VRu2Ir", "space_group": "P1", "property": "electric field gradients and quadrupole couplings", "method": {"name": "r²SCAN", "program": "dft", "known_error": "These runs use's own PAW data, which differ from the ground state's."}, "notes": ["The gradients are for atoms at rest. Vzz is the tensor's principal value of largest size. A coupling is the size of eQVzz/h, for the isotope's tabulated quadrupole moment Q (Stone, IAEA, INDC(NDS)-0833, 2021). A site's number counts its element's sites in the structure's order.", "Spin–orbit coupling is left out, which can move the gradients at and beside Ir. In our tests it moved some heavy elements' by next to nothing, and Bi's in Bi₂Se₃ by over half."], "caution": "Some of these results are doubtful; see the notes after them.", "structure": {"cell": {"a": 4.647, "b": 5.075, "c": 5.089, "alpha": 64.71, "beta": 89.89, "gamma": 89.85}, "sites": [["V", "1a", 0, 0, 0], ["V", "1a", 0.3463, 0.2647, 0.2656], ["Ru", "1a", 0.0117, 0.5094, 0.5032], ["Ru", "1a", 0.4985, 0.7584, 0.2608], ["Ru", "1a", 0.8539, 0.0089, 0.5052], ["Ru", "1a", 0.8545, 0.5055, 0.008], ["Ir", "1a", 0.3413, 0.7587, 0.7602], ["Ir", "1a", 0.4987, 0.2569, 0.7635]], "relaxed_in": "r²SCAN", "starting_structure": "a calculated one from the Alexandria database"}, "values": {"sites": {"V1": {"Vzz_1e21_V_per_m2": -1.09, "asymmetry": 0.95, "isotope": "51V", "quadrupole_coupling_size_MHz": 1.36, "highest_NQR_line_MHz": 0.264}, "V2": {"Vzz_1e21_V_per_m2": -1.18, "asymmetry": 0.13, "isotope": "51V", "quadrupole_coupling_size_MHz": 1.48, "highest_NQR_line_MHz": 0.317}, "Ru1": {"Vzz_1e21_V_per_m2": 2.96, "asymmetry": 0.53, "isotope": "101Ru", "quadrupole_coupling_size_MHz": 32.9, "highest_NQR_line_MHz": 9.4}, "Ru2": {"Vzz_1e21_V_per_m2": 1.86, "asymmetry": 0.42, "isotope": "101Ru", "quadrupole_coupling_size_MHz": 20.7, "highest_NQR_line_MHz": 6.02}, "Ru3": {"Vzz_1e21_V_per_m2": 1.93, "asymmetry": 0.62, "isotope": "101Ru", "quadrupole_coupling_size_MHz": 21.4, "highest_NQR_line_MHz": 6.03}, "Ru4": {"Vzz_1e21_V_per_m2": 1.64, "asymmetry": 0.18, "isotope": "101Ru", "quadrupole_coupling_size_MHz": 18.3, "highest_NQR_line_MHz": 5.44}, "Ir1": {"Vzz_1e21_V_per_m2": 7.81, "asymmetry": 0.35, "Vzz_axis": "along a", "isotope": "191Ir", "quadrupole_coupling_size_MHz": 154, "highest_NQR_line_MHz": 78.6}, "Ir2": {"Vzz_1e21_V_per_m2": 4.16, "asymmetry": 0.6, "Vzz_axis": "at 68° to its shortest bond (to V)", "isotope": "191Ir", "quadrupole_coupling_size_MHz": 82.0, "highest_NQR_line_MHz": 43.4}}}, "ground_state": {"method": "r²SCAN", "program": "dft", "energy_above_hull_meV_per_atom": 31, "magnetic_order": "none"}, "notes_on_the_results": {"notes": ["By Löwdin's projections in the DFT code, Ir1's d orbitals hold 7.82 electrons, and dxy + dx²−y² − (dxz + dyz)/2 − dz² is +0.05, with z along the axis of Vzz; Ir2's d orbitals hold 7.87 electrons, and dxy + dx²−y² − (dxz + dyz)/2 − dz² is −0.01, with z along the axis of Vzz. These counts move charge from anions to cations, so they compare only between sites with like neighbours, and to about 0.03 electron. A positive imbalance makes Vzz more positive, but uneven p orbitals, which aren't counted, often outweigh it.", "The gradient at Ir1 and Ir2 is less sure than the known error says.", "At V1, V2, Ru1, Ru2, Ru3 and Ru4, a coarser mesh of k-points may change the gradient by up to a quarter, or by 0.04 × 10²¹ V/m² where it is small.", "Where the asymmetry is near 1, Vzz's sign and axis say little.", "The remaining notes are on the crystal's structure and ground state.", "Another structure of this formula, one from OQMD in space group P1 too but with its atoms arranged differently, lies 25 meV per atom below the crystal."]}, "run_times": {"this_property": ["r²SCAN single point with electric field gradients (8 atoms, 3,744 k-points): 62 s on 16 vCPUs (AMD EPYC).", "r²SCAN single point with electric field gradients on a coarser k-mesh as a check (8 atoms, 1,820 k-points): 97 s on 16 vCPUs (Intel Xeon).", "r²SCAN single point (8 atoms, 810 k-points): 52 s on 16 vCPUs (Intel Xeon).", "Together these used 56 vCPU-minutes."]}}